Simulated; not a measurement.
{"formula": "Zr2MnAl", "space_group": "P4/mmm", "property": "Bader charges", "method": {"name": "r²SCAN, with Bader's analysis of the density", "program": "our DFT code", "known_error": "In our tests on over 100 crystals, our DFT code's and VASP's mean charges of an element differed by 0.01 e in the median, and by about 0.3 e at most, in perchlorates, where our DFT code's match a calculation with all the electrons."}, "notes": ["A Bader charge is not an oxidation state: in a salt it's usually smaller, and in an alloy it also counts how the atoms share the space.", "Our own script averages the atoms' charges, and gives any maximum of the density on a bond between two like atoms of a non-metal or metalloid to those atoms.", "Electrons between the atoms, as in an electride, count as an atom's unless the density has a maximum there.", "The remaining notes are on the crystal's structure and ground state.", "r²SCAN can give a metal moments that are too large, or that the real one lacks, and can choose the wrong order."], "caution": "The crystal's structure or ground state is in some doubt; see the notes after the results.", "structure": {"cell": {"a": 3.085, "c": 8.046}, "sites": [["Zr", "2g", 0, 0, 0.2475], ["Mn", "1c", 0.5, 0.5, 0], ["Al", "1d", 0.5, 0.5, 0.5]], "relaxed_in": "r²SCAN", "starting_structure": "a calculated one from the Alexandria database"}, "values": {"mean_charges_e": {"Zr": 0.78, "Mn": -0.68, "Al": -0.88}, "mean_basin_volumes_Å3": {"Zr": 17.8, "Mn": 19.6, "Al": 21.4}}, "ground_state": {"method": "r²SCAN", "program": "our DFT code", "energy_above_hull_meV_per_atom": 103, "magnetic_order": "antiferromagnetic"}, "notes_on_the_results": {"notes": ["The remaining notes are on the crystal's structure and ground state.", "The crystal's relaxation moved far from the starting structure."]}, "run_times": {"this_property": ["Our DFT code, r²SCAN single point with Bader charges (8 atoms, 576 k-points, spin-polarised): 40 s on 4 vCPUs (Intel Xeon)."]}}